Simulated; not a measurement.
{"formula": "VOF", "space_group": "Pnma", "property": "orbital make-up of the electronic states", "method": {"name": "r²SCAN+U (U = 1 eV on V), with Löwdin's projections of the states", "program": "our DFT code", "known_error": "In our tests on eleven compounds of Cr to Ni, VASP's U, which acts on other orbitals than our DFT code's, gave the d states 1 to 9 points more of the valence edge, in one made the lowest empty state another band's, and moved the d states' centre up by up to 0.4 eV and the anion's p down by up to 0.6 in the five where those were compared, while another choice of orbitals often changes a share by 10 to 60% of itself."}, "notes": ["Our DFT code projects the states on free atoms' orbitals, made orthogonal by Löwdin's method, and our own script averages over energy, so counts and shares are approximate.", "A shell's centre is the mean energy of the middle 80% of its filled states, over all its element's atoms, and its marks are the means around their 10% and 90% points. Its count includes its share of the bonds, so a formally empty shell has one too.", "What a shell has below the lowest energy that is counted, as in the 2s bands of N, O and F, is left out, so its count can be short.", "Energies are from the valence-band top, and states are counted down to −12 eV. A shell may have gaps between its marks, so its centre is a mean and needn't be a level. Weight in a distant band can pull a mark far out, and the centre too.", "The U lowers the filled states of the shell that it acts on and raises the empty ones, so these figures depend on its size.", "The shares of the highest filled and the lowest empty state are means over any states that are degenerate with them. Those within 0.3 eV can differ, since a flatter band nearby can outweigh that state.", "The rest of the states lies in shells that aren't named, such as most elements' outer s, or in no orbital, as between the atoms. Most metals' empty p shells aren't projected on, so their neighbours' counts and shares take in part of that weight.", "The remaining notes are on the crystal's structure and ground state.", "In our tests on oxides, the gap in r²SCAN with a U missed measured ones by 0.5 eV on average, and was about as often too wide as too narrow.", "r²SCAN+U can choose the wrong magnetic order, or give one to a crystal that really has none."], "caution": "The crystal's structure or ground state is in some doubt; see the notes after the results.", "values": {"filled_shells": {"V 3d": {"electrons_per_atom": 3.0, "centre_eV": -2.44, "lower_mark_eV": -6.6, "upper_mark_eV": -0.3}, "O 2p": {"electrons_per_atom": 5.0, "centre_eV": -4.26, "lower_mark_eV": -6.5, "upper_mark_eV": -2.4}, "F 2p": {"electrons_per_atom": 5.6, "centre_eV": -6.08, "lower_mark_eV": -7.5, "upper_mark_eV": -4.2}}, "shares_within_0.3_eV_of_the_valence_band_top_percent": {"V 3d": 73, "O 2p": 20, "F 2p": 4, "the rest": 3}, "shares_within_0.3_eV_of_the_conduction_band_bottom_percent": {"V 3d": 91, "F 2p": 4, "O 2p": 2, "the rest": 4}, "shares_of_the_highest_filled_state_percent": {"V 3d": 65, "O 2p": 27, "F 2p": 4, "the rest": 5}, "shares_of_the_lowest_empty_state_percent": {"V 3d": 92, "F 2p": 3, "the rest": 5}, "other_spins_edge_below_the_valence_band_top_eV": 2.22, "other_spins_edge_above_the_conduction_band_bottom_eV": 1.18, "top_and_bottom_have_opposite_spins": false}, "structure": {"cell": {"a": 9.849, "b": 3.252, "c": 3.712}, "sites": [["V", "4c", 0.101, 0.25, 0.2357], ["O", "4c", 0.0212, 0.25, 0.7433], ["F", "4c", 0.2775, 0.25, 0.5616]], "relaxed_in": "r²SCAN+U (U = 1 eV on V)", "starting_structure": "a calculated one from the Materials Project"}, "ground_state": {"method": "r²SCAN+U", "program": "our DFT code", "energy_above_hull_meV_per_atom": 35, "magnetic_order": "ferromagnetic", "kind_of_order_is_decided_in_this_method": false}, "notes_on_the_results": {"notes": ["The remaining notes are on the crystal's structure and ground state.", "The crystal lies 35 meV per atom above another structure of this formula, one from our own calculations in space group Pmn2_1.", "The magnetic order is undecided, since the lowest states are too close to rank with confidence.", "The gap depends on the order: in r²SCAN+U and on the same k-points, another state, with opposed spins and no net moment, has a gap that is 0.08 eV wider.", "The electrons with a U may settle in several states, and this is the lowest that a search found in this cell."]}, "run_times": {"this_property": ["Our DFT code, r²SCAN+U single point with density of states (12 atoms, 168 k-points, 1,530-point k-mesh for the density of states, spin-polarised): 34 s on 16 vCPUs (Intel Xeon)."]}}